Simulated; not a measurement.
{"formula": "Zn2Al3", "space_group": "C2/m", "property": "relaxed structure and formation energy", "method": {"name": "r²SCAN", "program": "dft", "known_error": "On alloys and other crystals with few anions or none in our tests, it missed measured formation enthalpies by 0.05 eV per atom and volumes by 1.5% on average. Its competing phases and elements may have used any of our builds. Put on one zero, their energies agreed within 0.13 meV per atom in nine of ten, but about one magnetic run in fifty ended in another state."}, "notes": ["A learned potential took the relaxation's first steps, and DFT finished it. No distortion of lower symmetry was looked for, except any that an order of spins or orbitals brings, so the crystal may be unstable against one.", "The hull is built from a list of measured and predicted phases of these elements, in the same method. Most of those were relaxed by a learned potential and then loosely by DFT, which in a few left the potential's cell as it was.", "The states at the Fermi level are averaged over about 0.1 eV.", "A label such as Zn1 counts that element's sites, in the structure's order.", "The formation energy is relative to hcp Zn and fcc Al."], "values": {"formation_energy_eV_per_atom": 0.059, "energy_above_hull_meV_per_atom": 59, "cohesive_energy_eV_per_atom": 2.68, "band_gap_eV": 0.0, "states_at_fermi_level_per_eV_per_atom": 0.36, "unenhanced_sommerfeld_coefficient_mJ_per_K2_per_mol_of_atoms": 0.84, "density_g_per_cm3": 4.48, "volume_Å3_per_atom": 15.68, "magnetic_order": "none", "dimensions_of_bonding": 3, "is_polar": false, "nearest_neighbours_Å": {"Zn–Zn": 2.6, "Zn–Al": 2.63, "Al–Al": 2.7}, "neighbours": {"Zn1": "5 Zn (1 at 2.61, 2 at 2.70 and 2 at 2.83 Å) and 6 Al at 2.68 to 2.90 Å", "Zn2": "5 Zn (2 at 2.60, 1 at 2.61 and 2 at 2.83 Å) and 6 Al at 2.63 to 2.91 Å", "Al1": "10 Al at 2.83 to 2.93 Å and 3 Zn (1 at 2.90 and 2 at 2.91 Å)", "Al2": "5 Zn (2 at 2.69, 1 at 2.75 and 2 at 2.86 Å) and 7 Al (1 at 2.75, 4 at 2.83 and 2 at 2.93 Å) [anticuboctahedron]", "Al3": "4 Zn (1 at 2.63, 2 at 2.68 and 1 at 2.76 Å) and 7 Al at 2.70 to 2.89 Å"}, "lowest_mixture_of_other_formulas": [{"formula": "Al", "share_of_atoms": 0.6}, {"formula": "Zn", "share_of_atoms": 0.4}], "energy_above_that_mixture_meV_per_atom": 59}, "structure": {"cell": {"a": 14.185, "b": 2.83, "c": 8.299, "beta": 109.71}, "sites": [["Zn", "4i", 0.1938, 0, 0.3625], ["Zn", "4i", 0.2867, 0, 0.1389], ["Al", "4i", 0.0235, 0, 0.7637], ["Al", "4i", 0.3976, 0, 0.9239], ["Al", "4i", 0.3998, 0, 0.4628]], "relaxed_in": "r²SCAN", "before_relaxation": {"source": "a calculated one from the Alexandria database", "space_group": "C2/m", "cell": {"a": 14.398, "b": 2.824, "c": 8.444, "beta": 108.04}, "sites": [["Zn", "4i", 0.1943, 0, 0.3617], ["Zn", "4i", 0.2875, 0, 0.1398], ["Al", "4i", 0.0225, 0, 0.7639], ["Al", "4i", 0.3977, 0, 0.9252], ["Al", "4i", 0.3993, 0, 0.4608]]}}, "notes_on_the_results": {"notes": ["Another structure of this formula, one from Alexandria in space group P-3m1, lies 3 meV per atom below the crystal, which counts as a tie, and has nearly the same volume.", "No lower state came from starting with parallel spins."]}, "run_times": {"relaxation_and_ground_state": ["The learned potential PET-MAD, first guess at the structure, which DFT may not use (10 atoms): 10 s on 4 vCPUs (Intel Xeon).", "r²SCAN single point, 2 runs (10 atoms): 10 s (225 k-points, light settings) and 11 s (60 k-points, spin-polarised) on 4 vCPUs.", "r²SCAN single point, 3 runs (10 atoms): from 5 s (225 k-points, spin-polarised, light settings) to 8 s (540 k-points) on 16 vCPUs, summing to 21 s.", "r²SCAN relaxation, 2 runs (10 atoms): 9 s (300 k-points, 7 steps) and 13 s (540 k-points, 6 steps) on 16 vCPUs (Intel Xeon).", "r²SCAN single point with band energies (10 atoms, 300 k-points, bands at 377 k-points): 12 s on 16 vCPUs (AMD EPYC).", "Together these used 17 vCPU-minutes."]}}